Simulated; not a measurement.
{"series": "Single H atoms in oxygen vacancies in amorphous In–Ga–Sn oxide (In:Ga:Sn = 1:1:1)", "what_changes": "the site, named by the metals about the O that was taken out", "about": "These values are gathered from the members' own records, and the series may have further members that aren't given here. A pair of members is compared in the methods that have both. The methods disagree on it if two put it in opposite orders, each by more than any stated margin, and it's otherwise too close to tell if one is within that margin. Signs are counted likewise. A percentage is null where the mean size is within the margin. Agreement between methods doesn't show that they're right.", "quantities": [{"quantity": "the level (+1/−1) from the conduction edge, in eV", "methods_and_checks": ["Plane-wave PAW DFT, in periodic amorphous cells of 52 to 72 metal atoms that a learned potential quenched and r²SCAN relaxed. r²SCAN found the structures, and the hybrids are single points there. DD-PBE0 has 1/ε∞ of exact exchange, and HISS is a double range-separated hybrid. \"HSE06, relaxed\" is no single point, but has each structure converged again in HSE06. At each charge DFT relaxed starting structures about the site, and for a full shell that stayed there a learned potential proposed more. The lowest form at the site was taken, which needn't be the lowest in the cell. Where hops were searched, it then settled, step by step, into any lower minimum that it reaches with its electrons kept, either over less than 0.2 eV or, if that minimum is no hop away, by a way no higher than its lowest hop. Values are for the settled form unless they say otherwise. Only forms with the H on metal were searched, and a hydroxyl beside trapped electrons may lie lower, as one did by 1.1 eV in r²SCAN in a cell of amorphous SnO₂. Further electrons count as the defect's if a metal within 4.2 Å of the H has a good share of them, so their trap may be a new bond beside it. Some starts at −1 moved metals, an O or the H by 1 to 3 Å to make room for one, and how fast such a form arises is unknown. The learned potential followed up only the first round of those starts, and only where that gave a new or lower form. A formation energy has the Fermi level at the conduction edge, counts O from ½O₂ and H from ½H₂ at rest, and has Kumagai and Oba's correction for a charge's images. A level (q/q′) is the Fermi level at which those charges tie. Levels are counted from the same method's conduction edge in the perfect cell, with its atoms at rest, so a negative one is in the gap and a positive one in the band. A site that has no such form, as one that traps nothing, has no value. A random sample of defects was repeated, across some tens of amorphous oxides of In or Sn with various other cations. From each method's conduction edge, 136 levels lay on average 0.53 eV higher in r²SCAN than in the RPA with G₀W₀'s edge, and 0.38 higher in HSE06 (20 and 14% of G₀W₀'s gap). DD-PBE0's and HISS's differed from the RPA's by 2 and 4% of it (root mean squares), though their gaps are 19 and 23% wider. None of those was a one-electron level, or that of a hydroxyl's own search. Shallow forms may ionise in a larger cell. Nothing that this method gives for defects in this film has been checked against measurements. Against six measured amorphous oxides with Sn or Mg, HSE06's gaps were on average 31% too narrow, and HISS's and DD-PBE0's 12 and 15% off (root mean squares). What follows is of the same method in oxides of In, Ga and Zn alone. We found no measured thermodynamic level or formation energy of this defect in an amorphous film, so those and their trends with composition are unchecked. In crystalline ZnO, r²SCAN makes H on an O site a shallow donor, as is observed. Five of hydrogen's harmonic wavenumbers in crystalline ZnO and In₂O₃ were 5.3% from measured ones in r²SCAN (root mean square, with the stretches' anharmonicity taken out), which just misses our bar of 5%. This defect's two were 8% low and 5% high. HSE06's gap of amorphous InGaZnO₄ is 21% under measured ones, and DD-PBE0's and HISS's are 8 to 9% over."], "members": [{"member": "cell 1, site 128 (In3Sn)", "r²SCAN": 0.72, "HSE06": 0.5, "DD-PBE0": 0.12, "HISS": 0.11, "HSE06, relaxed": 0.45}, {"member": "cell 2, site 86 (InGaSn)", "note": "Its defect led to a lower form of the cell. Its trapped form is shallow in r²SCAN.", "r²SCAN": 0.9, "HSE06": 0.83, "DD-PBE0": 0.49, "HISS": 0.66, "HSE06, relaxed": 0.77}, {"member": "cell 3, site 88 (In2Sn2)", "r²SCAN": 1.23, "HSE06": 1.02, "DD-PBE0": 0.65, "HISS": 0.67, "HSE06, relaxed": 1.0}, {"member": "cell 4, site 117 (InGaSn)", "note": "Its trapped form is shallow in r²SCAN.", "r²SCAN": 0.81, "HSE06": 0.72, "DD-PBE0": 0.39, "HISS": 0.52, "HSE06, relaxed": 0.62}, {"member": "cell 5, site 114 (InGaSn)", "note": "Its trapped form is shallow in r²SCAN.", "r²SCAN": 1.11, "HSE06": 0.94, "DD-PBE0": 0.57, "HISS": 0.65, "HSE06, relaxed": 0.88}, {"member": "cell 6, site 113 (Ga2Sn)", "r²SCAN": 0.61, "HSE06": 0.4, "DD-PBE0": 0.02, "HISS": -0.03, "HSE06, relaxed": 0.36}], "agreement": {"margin": 0.05, "all methods": {"on_each_member's_sign": {"agree": 5, "disagree": 0, "too_close_to_tell": 1}, "on_each_pair's_order": {"agree": 12, "disagree": 0, "too_close_to_tell": 3}}, "HSE06 against r²SCAN": {"on_each_member's_sign": {"agree": 6, "disagree": 0}, "on_each_pair's_order": {"agree": 15, "disagree": 0}, "mean_difference": -0.162, "mean_absolute_difference_as_percent_of_the_mean_size": 18.0, "mean_absolute_difference_in_changes_between_members_as_percent_of_their_mean_size": 26.4}, "DD-PBE0 against r²SCAN": {"on_each_member's_sign": {"agree": 5, "disagree": 0, "too_close_to_tell": 1}, "on_each_pair's_order": {"agree": 15, "disagree": 0}, "mean_difference": -0.523, "mean_absolute_difference_as_percent_of_the_mean_size": 58.4, "mean_absolute_difference_in_changes_between_members_as_percent_of_their_mean_size": 34.4}, "HISS against r²SCAN": {"on_each_member's_sign": {"agree": 5, "disagree": 0, "too_close_to_tell": 1}, "on_each_pair's_order": {"agree": 12, "disagree": 0, "too_close_to_tell": 3}, "mean_difference": -0.467, "mean_absolute_difference_as_percent_of_the_mean_size": 52.0, "mean_absolute_difference_in_changes_between_members_as_percent_of_their_mean_size": 70.2}, "HSE06, relaxed against r²SCAN": {"on_each_member's_sign": {"agree": 6, "disagree": 0}, "on_each_pair's_order": {"agree": 15, "disagree": 0}, "mean_difference": -0.217, "mean_absolute_difference_as_percent_of_the_mean_size": 24.2, "mean_absolute_difference_in_changes_between_members_as_percent_of_their_mean_size": 20.2}}}, {"quantity": "the level (+1/−1) from the conduction edge once each charge has made the most downhill of its lowest few hops, if any, in eV", "methods_and_checks": ["Plane-wave PAW DFT, in periodic amorphous cells of 52 to 72 metal atoms that a learned potential quenched and r²SCAN relaxed. r²SCAN found the structures, and the hybrids are single points there. DD-PBE0 has 1/ε∞ of exact exchange, and HISS is a double range-separated hybrid. \"HSE06, relaxed\" is no single point, but has each structure converged again in HSE06. At each charge DFT relaxed starting structures about the site, and for a full shell that stayed there a learned potential proposed more. The lowest form at the site was taken, which needn't be the lowest in the cell. Where hops were searched, it then settled, step by step, into any lower minimum that it reaches with its electrons kept, either over less than 0.2 eV or, if that minimum is no hop away, by a way no higher than its lowest hop. Values are for the settled form unless they say otherwise. Only forms with the H on metal were searched, and a hydroxyl beside trapped electrons may lie lower, as one did by 1.1 eV in r²SCAN in a cell of amorphous SnO₂. Further electrons count as the defect's if a metal within 4.2 Å of the H has a good share of them, so their trap may be a new bond beside it. Some starts at −1 moved metals, an O or the H by 1 to 3 Å to make room for one, and how fast such a form arises is unknown. The learned potential followed up only the first round of those starts, and only where that gave a new or lower form. A formation energy has the Fermi level at the conduction edge, counts O from ½O₂ and H from ½H₂ at rest, and has Kumagai and Oba's correction for a charge's images. A level (q/q′) is the Fermi level at which those charges tie. Levels are counted from the same method's conduction edge in the perfect cell, with its atoms at rest, so a negative one is in the gap and a positive one in the band. A site that has no such form, as one that traps nothing, has no value. A random sample of defects was repeated, across some tens of amorphous oxides of In or Sn with various other cations. From each method's conduction edge, 136 levels lay on average 0.53 eV higher in r²SCAN than in the RPA with G₀W₀'s edge, and 0.38 higher in HSE06 (20 and 14% of G₀W₀'s gap). DD-PBE0's and HISS's differed from the RPA's by 2 and 4% of it (root mean squares), though their gaps are 19 and 23% wider. None of those was a one-electron level, or that of a hydroxyl's own search. Shallow forms may ionise in a larger cell. Nothing that this method gives for defects in this film has been checked against measurements. Against six measured amorphous oxides with Sn or Mg, HSE06's gaps were on average 31% too narrow, and HISS's and DD-PBE0's 12 and 15% off (root mean squares). What follows is of the same method in oxides of In, Ga and Zn alone. We found no measured thermodynamic level or formation energy of this defect in an amorphous film, so those and their trends with composition are unchecked. In crystalline ZnO, r²SCAN makes H on an O site a shallow donor, as is observed. Five of hydrogen's harmonic wavenumbers in crystalline ZnO and In₂O₃ were 5.3% from measured ones in r²SCAN (root mean square, with the stretches' anharmonicity taken out), which just misses our bar of 5%. This defect's two were 8% low and 5% high. HSE06's gap of amorphous InGaZnO₄ is 21% under measured ones, and DD-PBE0's and HISS's are 8 to 9% over."], "members": [{"member": "cell 1, site 128 (In3Sn)", "r²SCAN": 0.72, "HSE06": 0.5, "DD-PBE0": 0.12, "HISS": 0.11, "HSE06, relaxed": 0.45}, {"member": "cell 2, site 86 (InGaSn)", "note": "Its defect led to a lower form of the cell. Its trapped form is shallow in r²SCAN.", "r²SCAN": 1.14, "HSE06": 1.09, "DD-PBE0": 0.73, "HISS": 0.8, "HSE06, relaxed": 1.03}, {"member": "cell 3, site 88 (In2Sn2)", "r²SCAN": 1.4, "HSE06": 1.23, "DD-PBE0": 0.85, "HISS": 0.84, "HSE06, relaxed": 1.2}, {"member": "cell 4, site 117 (InGaSn)", "note": "Its trapped form is shallow in r²SCAN.", "r²SCAN": 0.81, "HSE06": 0.72, "DD-PBE0": 0.39, "HISS": 0.52, "HSE06, relaxed": 0.62}, {"member": "cell 5, site 114 (InGaSn)", "note": "Its trapped form is shallow in r²SCAN.", "r²SCAN": 1.4, "HSE06": 1.22, "DD-PBE0": 0.83, "HISS": 0.78, "HSE06, relaxed": 1.15}, {"member": "cell 6, site 113 (Ga2Sn)", "r²SCAN": 0.74, "HSE06": 0.52, "DD-PBE0": 0.12, "HISS": -0.04, "HSE06, relaxed": 0.47}], "agreement": {"margin": 0.05, "all methods": {"on_each_member's_sign": {"agree": 5, "disagree": 0, "too_close_to_tell": 1}, "on_each_pair's_order": {"agree": 11, "disagree": 0, "too_close_to_tell": 4}}, "HSE06 against r²SCAN": {"on_each_member's_sign": {"agree": 6, "disagree": 0}, "on_each_pair's_order": {"agree": 13, "disagree": 0, "too_close_to_tell": 2}, "mean_difference": -0.155, "mean_absolute_difference_as_percent_of_the_mean_size": 15.0, "mean_absolute_difference_in_changes_between_members_as_percent_of_their_mean_size": 21.9}, "DD-PBE0 against r²SCAN": {"on_each_member's_sign": {"agree": 6, "disagree": 0}, "on_each_pair's_order": {"agree": 13, "disagree": 0, "too_close_to_tell": 2}, "mean_difference": -0.528, "mean_absolute_difference_as_percent_of_the_mean_size": 51.0, "mean_absolute_difference_in_changes_between_members_as_percent_of_their_mean_size": 28.2}, "HISS against r²SCAN": {"on_each_member's_sign": {"agree": 5, "disagree": 0, "too_close_to_tell": 1}, "on_each_pair's_order": {"agree": 11, "disagree": 0, "too_close_to_tell": 4}, "mean_difference": -0.533, "mean_absolute_difference_as_percent_of_the_mean_size": 51.5, "mean_absolute_difference_in_changes_between_members_as_percent_of_their_mean_size": 58.5}, "HSE06, relaxed against r²SCAN": {"on_each_member's_sign": {"agree": 6, "disagree": 0}, "on_each_pair's_order": {"agree": 13, "disagree": 0, "too_close_to_tell": 2}, "mean_difference": -0.215, "mean_absolute_difference_as_percent_of_the_mean_size": 20.8, "mean_absolute_difference_in_changes_between_members_as_percent_of_their_mean_size": 19.1}}}, {"quantity": "the formation energy at charge +1, in eV", "methods_and_checks": ["Plane-wave PAW DFT, in periodic amorphous cells of 52 to 72 metal atoms that a learned potential quenched and r²SCAN relaxed. r²SCAN found the structures, and the hybrids are single points there. DD-PBE0 has 1/ε∞ of exact exchange, and HISS is a double range-separated hybrid. \"HSE06, relaxed\" is no single point, but has each structure converged again in HSE06. At each charge DFT relaxed starting structures about the site, and for a full shell that stayed there a learned potential proposed more. The lowest form at the site was taken, which needn't be the lowest in the cell. Where hops were searched, it then settled, step by step, into any lower minimum that it reaches with its electrons kept, either over less than 0.2 eV or, if that minimum is no hop away, by a way no higher than its lowest hop. Values are for the settled form unless they say otherwise. Only forms with the H on metal were searched, and a hydroxyl beside trapped electrons may lie lower, as one did by 1.1 eV in r²SCAN in a cell of amorphous SnO₂. Further electrons count as the defect's if a metal within 4.2 Å of the H has a good share of them, so their trap may be a new bond beside it. Some starts at −1 moved metals, an O or the H by 1 to 3 Å to make room for one, and how fast such a form arises is unknown. The learned potential followed up only the first round of those starts, and only where that gave a new or lower form. A formation energy has the Fermi level at the conduction edge, counts O from ½O₂ and H from ½H₂ at rest, and has Kumagai and Oba's correction for a charge's images. A level (q/q′) is the Fermi level at which those charges tie. Levels are counted from the same method's conduction edge in the perfect cell, with its atoms at rest, so a negative one is in the gap and a positive one in the band. A site that has no such form, as one that traps nothing, has no value. A random sample of defects was repeated, across some tens of amorphous oxides of In or Sn with various other cations. From each method's conduction edge, 136 levels lay on average 0.53 eV higher in r²SCAN than in the RPA with G₀W₀'s edge, and 0.38 higher in HSE06 (20 and 14% of G₀W₀'s gap). DD-PBE0's and HISS's differed from the RPA's by 2 and 4% of it (root mean squares), though their gaps are 19 and 23% wider. None of those was a one-electron level, or that of a hydroxyl's own search. Shallow forms may ionise in a larger cell. Nothing that this method gives for defects in this film has been checked against measurements. Against six measured amorphous oxides with Sn or Mg, HSE06's gaps were on average 31% too narrow, and HISS's and DD-PBE0's 12 and 15% off (root mean squares). What follows is of the same method in oxides of In, Ga and Zn alone. We found no measured thermodynamic level or formation energy of this defect in an amorphous film, so those and their trends with composition are unchecked. In crystalline ZnO, r²SCAN makes H on an O site a shallow donor, as is observed. Five of hydrogen's harmonic wavenumbers in crystalline ZnO and In₂O₃ were 5.3% from measured ones in r²SCAN (root mean square, with the stretches' anharmonicity taken out), which just misses our bar of 5%. This defect's two were 8% low and 5% high. HSE06's gap of amorphous InGaZnO₄ is 21% under measured ones, and DD-PBE0's and HISS's are 8 to 9% over."], "members": [{"member": "cell 1, site 128 (In3Sn)", "r²SCAN": 3.3, "HSE06": 3.32, "DD-PBE0": 3.73, "HISS": 4.05, "HSE06, relaxed": 3.45}, {"member": "cell 2, site 86 (InGaSn)", "note": "Its defect led to a lower form of the cell.", "r²SCAN": 3.08, "HSE06": 3.09, "DD-PBE0": 3.49, "HISS": 3.71, "HSE06, relaxed": 3.16}, {"member": "cell 3, site 88 (In2Sn2)", "r²SCAN": 3.28, "HSE06": 3.4, "DD-PBE0": 3.83, "HISS": 4.29, "HSE06, relaxed": 3.41}, {"member": "cell 4, site 117 (InGaSn)", "r²SCAN": 2.95, "HSE06": 2.95, "DD-PBE0": 3.35, "HISS": 3.62, "HSE06, relaxed": 3.01}, {"member": "cell 5, site 114 (InGaSn)", "r²SCAN": 3.49, "HSE06": 3.53, "DD-PBE0": 3.95, "HISS": 4.25, "HSE06, relaxed": 3.58}, {"member": "cell 6, site 113 (Ga2Sn)", "r²SCAN": 3.47, "HSE06": 3.44, "DD-PBE0": 3.84, "HISS": 4.07, "HSE06, relaxed": 3.48}], "agreement": {"margin": 0.05, "all methods": {"on_each_member's_sign": {"agree": 6, "disagree": 0}, "on_each_pair's_order": {"agree": 10, "disagree": 1, "too_close_to_tell": 4}}, "HSE06 against r²SCAN": {"on_each_member's_sign": {"agree": 6, "disagree": 0}, "on_each_pair's_order": {"agree": 12, "disagree": 0, "too_close_to_tell": 3}, "mean_difference": 0.0267, "mean_absolute_difference_as_percent_of_the_mean_size": 1.1, "mean_absolute_difference_in_changes_between_members_as_percent_of_their_mean_size": 22.6}, "DD-PBE0 against r²SCAN": {"on_each_member's_sign": {"agree": 6, "disagree": 0}, "on_each_pair's_order": {"agree": 12, "disagree": 0, "too_close_to_tell": 3}, "mean_difference": 0.437, "mean_absolute_difference_as_percent_of_the_mean_size": 13.4, "mean_absolute_difference_in_changes_between_members_as_percent_of_their_mean_size": 28.3}, "HISS against r²SCAN": {"on_each_member's_sign": {"agree": 6, "disagree": 0}, "on_each_pair's_order": {"agree": 10, "disagree": 1, "too_close_to_tell": 4}, "mean_difference": 0.737, "mean_absolute_difference_as_percent_of_the_mean_size": 22.6, "mean_absolute_difference_in_changes_between_members_as_percent_of_their_mean_size": 64.8}, "HSE06, relaxed against r²SCAN": {"on_each_member's_sign": {"agree": 6, "disagree": 0}, "on_each_pair's_order": {"agree": 12, "disagree": 0, "too_close_to_tell": 3}, "mean_difference": 0.0867, "mean_absolute_difference_as_percent_of_the_mean_size": 2.7, "mean_absolute_difference_in_changes_between_members_as_percent_of_their_mean_size": 23.7}}}, {"quantity": "the formation energy at charge −1, in eV", "methods_and_checks": ["Plane-wave PAW DFT, in periodic amorphous cells of 52 to 72 metal atoms that a learned potential quenched and r²SCAN relaxed. r²SCAN found the structures, and the hybrids are single points there. DD-PBE0 has 1/ε∞ of exact exchange, and HISS is a double range-separated hybrid. \"HSE06, relaxed\" is no single point, but has each structure converged again in HSE06. At each charge DFT relaxed starting structures about the site, and for a full shell that stayed there a learned potential proposed more. The lowest form at the site was taken, which needn't be the lowest in the cell. Where hops were searched, it then settled, step by step, into any lower minimum that it reaches with its electrons kept, either over less than 0.2 eV or, if that minimum is no hop away, by a way no higher than its lowest hop. Values are for the settled form unless they say otherwise. Only forms with the H on metal were searched, and a hydroxyl beside trapped electrons may lie lower, as one did by 1.1 eV in r²SCAN in a cell of amorphous SnO₂. Further electrons count as the defect's if a metal within 4.2 Å of the H has a good share of them, so their trap may be a new bond beside it. Some starts at −1 moved metals, an O or the H by 1 to 3 Å to make room for one, and how fast such a form arises is unknown. The learned potential followed up only the first round of those starts, and only where that gave a new or lower form. A formation energy has the Fermi level at the conduction edge, counts O from ½O₂ and H from ½H₂ at rest, and has Kumagai and Oba's correction for a charge's images. A level (q/q′) is the Fermi level at which those charges tie. Levels are counted from the same method's conduction edge in the perfect cell, with its atoms at rest, so a negative one is in the gap and a positive one in the band. A site that has no such form, as one that traps nothing, has no value. A random sample of defects was repeated, across some tens of amorphous oxides of In or Sn with various other cations. From each method's conduction edge, 136 levels lay on average 0.53 eV higher in r²SCAN than in the RPA with G₀W₀'s edge, and 0.38 higher in HSE06 (20 and 14% of G₀W₀'s gap). DD-PBE0's and HISS's differed from the RPA's by 2 and 4% of it (root mean squares), though their gaps are 19 and 23% wider. None of those was a one-electron level, or that of a hydroxyl's own search. Shallow forms may ionise in a larger cell. Nothing that this method gives for defects in this film has been checked against measurements. Against six measured amorphous oxides with Sn or Mg, HSE06's gaps were on average 31% too narrow, and HISS's and DD-PBE0's 12 and 15% off (root mean squares). What follows is of the same method in oxides of In, Ga and Zn alone. We found no measured thermodynamic level or formation energy of this defect in an amorphous film, so those and their trends with composition are unchecked. In crystalline ZnO, r²SCAN makes H on an O site a shallow donor, as is observed. Five of hydrogen's harmonic wavenumbers in crystalline ZnO and In₂O₃ were 5.3% from measured ones in r²SCAN (root mean square, with the stretches' anharmonicity taken out), which just misses our bar of 5%. This defect's two were 8% low and 5% high. HSE06's gap of amorphous InGaZnO₄ is 21% under measured ones, and DD-PBE0's and HISS's are 8 to 9% over."], "members": [{"member": "cell 1, site 128 (In3Sn)", "r²SCAN": 4.75, "HSE06": 4.33, "DD-PBE0": 3.98, "HISS": 4.28, "HSE06, relaxed": 4.35}, {"member": "cell 2, site 86 (InGaSn)", "note": "Its defect led to a lower form of the cell. Its trapped form is shallow in r²SCAN.", "r²SCAN": 4.88, "HSE06": 4.76, "DD-PBE0": 4.46, "HISS": 5.04, "HSE06, relaxed": 4.69}, {"member": "cell 3, site 88 (In2Sn2)", "r²SCAN": 5.73, "HSE06": 5.45, "DD-PBE0": 5.13, "HISS": 5.62, "HSE06, relaxed": 5.41}, {"member": "cell 4, site 117 (InGaSn)", "note": "Its trapped form is shallow in r²SCAN.", "r²SCAN": 4.57, "HSE06": 4.4, "DD-PBE0": 4.13, "HISS": 4.65, "HSE06, relaxed": 4.25}, {"member": "cell 5, site 114 (InGaSn)", "note": "Its trapped form is shallow in r²SCAN.", "r²SCAN": 5.71, "HSE06": 5.42, "DD-PBE0": 5.09, "HISS": 5.56, "HSE06, relaxed": 5.34}, {"member": "cell 6, site 113 (Ga2Sn)", "r²SCAN": 4.68, "HSE06": 4.25, "DD-PBE0": 3.87, "HISS": 4.02, "HSE06, relaxed": 4.19}], "agreement": {"margin": 0.05, "all methods": {"on_each_member's_sign": {"agree": 6, "disagree": 0}, "on_each_pair's_order": {"agree": 12, "disagree": 2, "too_close_to_tell": 1}}, "HSE06 against r²SCAN": {"on_each_member's_sign": {"agree": 6, "disagree": 0}, "on_each_pair's_order": {"agree": 12, "disagree": 2, "too_close_to_tell": 1}, "mean_difference": -0.285, "mean_absolute_difference_as_percent_of_the_mean_size": 5.6, "mean_absolute_difference_in_changes_between_members_as_percent_of_their_mean_size": 25.6}, "DD-PBE0 against r²SCAN": {"on_each_member's_sign": {"agree": 6, "disagree": 0}, "on_each_pair's_order": {"agree": 12, "disagree": 2, "too_close_to_tell": 1}, "mean_difference": -0.61, "mean_absolute_difference_as_percent_of_the_mean_size": 12.1, "mean_absolute_difference_in_changes_between_members_as_percent_of_their_mean_size": 32.8}, "HISS against r²SCAN": {"on_each_member's_sign": {"agree": 6, "disagree": 0}, "on_each_pair's_order": {"agree": 12, "disagree": 2, "too_close_to_tell": 1}, "mean_difference": -0.192, "mean_absolute_difference_as_percent_of_the_mean_size": 5.4, "mean_absolute_difference_in_changes_between_members_as_percent_of_their_mean_size": 64.2}, "HSE06, relaxed against r²SCAN": {"on_each_member's_sign": {"agree": 6, "disagree": 0}, "on_each_pair's_order": {"agree": 13, "disagree": 1, "too_close_to_tell": 1}, "mean_difference": -0.348, "mean_absolute_difference_as_percent_of_the_mean_size": 6.9, "mean_absolute_difference_in_changes_between_members_as_percent_of_their_mean_size": 19.8}}}, {"quantity": "the energy of filling the same site's vacancy from H₂, from charge 0 to +1, for each H and with electrons at the conduction edge, in eV", "methods_and_checks": ["Plane-wave PAW DFT, in periodic amorphous cells of 52 to 72 metal atoms that a learned potential quenched and r²SCAN relaxed. r²SCAN found the structures, and the hybrids are single points there. DD-PBE0 has 1/ε∞ of exact exchange, and HISS is a double range-separated hybrid. \"HSE06, relaxed\" is no single point, but has each structure converged again in HSE06. At each charge DFT relaxed starting structures about the site, and for a full shell that stayed there a learned potential proposed more. The lowest form at the site was taken, which needn't be the lowest in the cell. Where hops were searched, it then settled, step by step, into any lower minimum that it reaches with its electrons kept, either over less than 0.2 eV or, if that minimum is no hop away, by a way no higher than its lowest hop. Values are for the settled form unless they say otherwise. Only forms with the H on metal were searched, and a hydroxyl beside trapped electrons may lie lower, as one did by 1.1 eV in r²SCAN in a cell of amorphous SnO₂. Further electrons count as the defect's if a metal within 4.2 Å of the H has a good share of them, so their trap may be a new bond beside it. Some starts at −1 moved metals, an O or the H by 1 to 3 Å to make room for one, and how fast such a form arises is unknown. The learned potential followed up only the first round of those starts, and only where that gave a new or lower form. A formation energy has the Fermi level at the conduction edge, counts O from ½O₂ and H from ½H₂ at rest, and has Kumagai and Oba's correction for a charge's images. A level (q/q′) is the Fermi level at which those charges tie. Levels are counted from the same method's conduction edge in the perfect cell, with its atoms at rest, so a negative one is in the gap and a positive one in the band. A site that has no such form, as one that traps nothing, has no value. A random sample of defects was repeated, across some tens of amorphous oxides of In or Sn with various other cations. From each method's conduction edge, 136 levels lay on average 0.53 eV higher in r²SCAN than in the RPA with G₀W₀'s edge, and 0.38 higher in HSE06 (20 and 14% of G₀W₀'s gap). DD-PBE0's and HISS's differed from the RPA's by 2 and 4% of it (root mean squares), though their gaps are 19 and 23% wider. None of those was a one-electron level, or that of a hydroxyl's own search. Shallow forms may ionise in a larger cell. Nothing that this method gives for defects in this film has been checked against measurements. Against six measured amorphous oxides with Sn or Mg, HSE06's gaps were on average 31% too narrow, and HISS's and DD-PBE0's 12 and 15% off (root mean squares). What follows is of the same method in oxides of In, Ga and Zn alone. We found no measured thermodynamic level or formation energy of this defect in an amorphous film, so those and their trends with composition are unchecked. In crystalline ZnO, r²SCAN makes H on an O site a shallow donor, as is observed. Five of hydrogen's harmonic wavenumbers in crystalline ZnO and In₂O₃ were 5.3% from measured ones in r²SCAN (root mean square, with the stretches' anharmonicity taken out), which just misses our bar of 5%. This defect's two were 8% low and 5% high. HSE06's gap of amorphous InGaZnO₄ is 21% under measured ones, and DD-PBE0's and HISS's are 8 to 9% over."], "members": [{"member": "cell 1, site 128 (In3Sn)", "r²SCAN": -0.08, "HSE06": 0.27, "DD-PBE0": 0.64, "HISS": 0.64, "HSE06, relaxed": 0.33}, {"member": "cell 3, site 88 (In2Sn2)", "r²SCAN": -0.22, "HSE06": -0.01, "DD-PBE0": 0.32, "HISS": 0.07, "HSE06, relaxed": 0.02}, {"member": "cell 4, site 117 (InGaSn)", "note": "The bare vacancy is shallow in r²SCAN.", "r²SCAN": -1.04, "HSE06": -0.89, "DD-PBE0": -0.59, "HISS": -0.89, "HSE06, relaxed": -0.81}, {"member": "cell 5, site 114 (InGaSn)", "r²SCAN": -0.68, "HSE06": -0.44, "DD-PBE0": -0.09, "HISS": -0.26, "HSE06, relaxed": -0.38}], "agreement": {"margin": 0.05, "all methods": {"on_each_member's_sign": {"agree": 2, "disagree": 2}, "on_each_pair's_order": {"agree": 6, "disagree": 0}}, "HSE06 against r²SCAN": {"on_each_member's_sign": {"agree": 2, "disagree": 1, "too_close_to_tell": 1}, "on_each_pair's_order": {"agree": 6, "disagree": 0}, "mean_difference": 0.238, "mean_absolute_difference_as_percent_of_the_mean_size": 47.0, "mean_absolute_difference_in_changes_between_members_as_percent_of_their_mean_size": 18.9}, "DD-PBE0 against r²SCAN": {"on_each_member's_sign": {"agree": 2, "disagree": 2}, "on_each_pair's_order": {"agree": 6, "disagree": 0}, "mean_difference": 0.575, "mean_absolute_difference_as_percent_of_the_mean_size": 113.9, "mean_absolute_difference_in_changes_between_members_as_percent_of_their_mean_size": 25.7}, "HISS against r²SCAN": {"on_each_member's_sign": {"agree": 2, "disagree": 2}, "on_each_pair's_order": {"agree": 6, "disagree": 0}, "mean_difference": 0.395, "mean_absolute_difference_as_percent_of_the_mean_size": 78.2, "mean_absolute_difference_in_changes_between_members_as_percent_of_their_mean_size": 55.1}, "HSE06, relaxed against r²SCAN": {"on_each_member's_sign": {"agree": 2, "disagree": 1, "too_close_to_tell": 1}, "on_each_pair's_order": {"agree": 6, "disagree": 0}, "mean_difference": 0.295, "mean_absolute_difference_as_percent_of_the_mean_size": 58.4, "mean_absolute_difference_in_changes_between_members_as_percent_of_their_mean_size": 18.0}}}, {"quantity": "the energy of filling the same site's vacancy from H₂, from charge +2 to +1, for each H and with electrons at the conduction edge, in eV", "methods_and_checks": ["Plane-wave PAW DFT, in periodic amorphous cells of 52 to 72 metal atoms that a learned potential quenched and r²SCAN relaxed. r²SCAN found the structures, and the hybrids are single points there. DD-PBE0 has 1/ε∞ of exact exchange, and HISS is a double range-separated hybrid. \"HSE06, relaxed\" is no single point, but has each structure converged again in HSE06. At each charge DFT relaxed starting structures about the site, and for a full shell that stayed there a learned potential proposed more. The lowest form at the site was taken, which needn't be the lowest in the cell. Where hops were searched, it then settled, step by step, into any lower minimum that it reaches with its electrons kept, either over less than 0.2 eV or, if that minimum is no hop away, by a way no higher than its lowest hop. Values are for the settled form unless they say otherwise. Only forms with the H on metal were searched, and a hydroxyl beside trapped electrons may lie lower, as one did by 1.1 eV in r²SCAN in a cell of amorphous SnO₂. Further electrons count as the defect's if a metal within 4.2 Å of the H has a good share of them, so their trap may be a new bond beside it. Some starts at −1 moved metals, an O or the H by 1 to 3 Å to make room for one, and how fast such a form arises is unknown. The learned potential followed up only the first round of those starts, and only where that gave a new or lower form. A formation energy has the Fermi level at the conduction edge, counts O from ½O₂ and H from ½H₂ at rest, and has Kumagai and Oba's correction for a charge's images. A level (q/q′) is the Fermi level at which those charges tie. Levels are counted from the same method's conduction edge in the perfect cell, with its atoms at rest, so a negative one is in the gap and a positive one in the band. A site that has no such form, as one that traps nothing, has no value. A random sample of defects was repeated, across some tens of amorphous oxides of In or Sn with various other cations. From each method's conduction edge, 136 levels lay on average 0.53 eV higher in r²SCAN than in the RPA with G₀W₀'s edge, and 0.38 higher in HSE06 (20 and 14% of G₀W₀'s gap). DD-PBE0's and HISS's differed from the RPA's by 2 and 4% of it (root mean squares), though their gaps are 19 and 23% wider. None of those was a one-electron level, or that of a hydroxyl's own search. Shallow forms may ionise in a larger cell. Nothing that this method gives for defects in this film has been checked against measurements. Against six measured amorphous oxides with Sn or Mg, HSE06's gaps were on average 31% too narrow, and HISS's and DD-PBE0's 12 and 15% off (root mean squares). What follows is of the same method in oxides of In, Ga and Zn alone. We found no measured thermodynamic level or formation energy of this defect in an amorphous film, so those and their trends with composition are unchecked. In crystalline ZnO, r²SCAN makes H on an O site a shallow donor, as is observed. Five of hydrogen's harmonic wavenumbers in crystalline ZnO and In₂O₃ were 5.3% from measured ones in r²SCAN (root mean square, with the stretches' anharmonicity taken out), which just misses our bar of 5%. This defect's two were 8% low and 5% high. HSE06's gap of amorphous InGaZnO₄ is 21% under measured ones, and DD-PBE0's and HISS's are 8 to 9% over."], "members": [{"member": "cell 1, site 128 (In3Sn)", "r²SCAN": 0.16, "HSE06": 0.08, "DD-PBE0": -0.31, "HISS": -0.33, "HSE06, relaxed": 0.09}, {"member": "cell 3, site 88 (In2Sn2)", "r²SCAN": -0.01, "HSE06": -0.23, "DD-PBE0": -0.64, "HISS": -0.77, "HSE06, relaxed": -0.3}, {"member": "cell 4, site 117 (InGaSn)", "r²SCAN": 0.42, "HSE06": 0.2, "DD-PBE0": -0.22, "HISS": -0.47, "HSE06, relaxed": 0.14}, {"member": "cell 5, site 114 (InGaSn)", "r²SCAN": -0.38, "HSE06": -0.56, "DD-PBE0": -0.94, "HISS": -1.02, "HSE06, relaxed": -0.61}], "agreement": {"margin": 0.05, "all methods": {"on_each_member's_sign": {"agree": 1, "disagree": 2, "too_close_to_tell": 1}, "on_each_pair's_order": {"agree": 5, "disagree": 1}}, "HSE06 against r²SCAN": {"on_each_member's_sign": {"agree": 3, "disagree": 0, "too_close_to_tell": 1}, "on_each_pair's_order": {"agree": 6, "disagree": 0}, "mean_difference": -0.175, "mean_absolute_difference_as_percent_of_the_mean_size": 72.2, "mean_absolute_difference_in_changes_between_members_as_percent_of_their_mean_size": 17.9}, "DD-PBE0 against r²SCAN": {"on_each_member's_sign": {"agree": 1, "disagree": 2, "too_close_to_tell": 1}, "on_each_pair's_order": {"agree": 6, "disagree": 0}, "mean_difference": -0.575, "mean_absolute_difference_as_percent_of_the_mean_size": 237.1, "mean_absolute_difference_in_changes_between_members_as_percent_of_their_mean_size": 22.6}, "HISS against r²SCAN": {"on_each_member's_sign": {"agree": 1, "disagree": 2, "too_close_to_tell": 1}, "on_each_pair's_order": {"agree": 5, "disagree": 1}, "mean_difference": -0.695, "mean_absolute_difference_as_percent_of_the_mean_size": 286.6, "mean_absolute_difference_in_changes_between_members_as_percent_of_their_mean_size": 51.4}, "HSE06, relaxed against r²SCAN": {"on_each_member's_sign": {"agree": 3, "disagree": 0, "too_close_to_tell": 1}, "on_each_pair's_order": {"agree": 5, "disagree": 0, "too_close_to_tell": 1}, "mean_difference": -0.217, "mean_absolute_difference_as_percent_of_the_mean_size": 89.7, "mean_absolute_difference_in_changes_between_members_as_percent_of_their_mean_size": 27.6}}}, {"quantity": "the barrier of the lowest hop found at charge +1 (from H on metal to a hydroxyl), in eV", "methods_and_checks": ["Plane-wave PAW DFT, in periodic amorphous cells of 52 to 72 metal atoms that a learned potential quenched and r²SCAN relaxed. r²SCAN found the structures, and the hybrids are single points there. DD-PBE0 has 1/ε∞ of exact exchange, and HISS is a double range-separated hybrid. \"HSE06, relaxed\" is no single point, but has each structure converged again in HSE06. At each charge DFT relaxed starting structures about the site, and for a full shell that stayed there a learned potential proposed more. The lowest form at the site was taken, which needn't be the lowest in the cell. Where hops were searched, it then settled, step by step, into any lower minimum that it reaches with its electrons kept, either over less than 0.2 eV or, if that minimum is no hop away, by a way no higher than its lowest hop. Values are for the settled form unless they say otherwise. Only forms with the H on metal were searched, and a hydroxyl beside trapped electrons may lie lower, as one did by 1.1 eV in r²SCAN in a cell of amorphous SnO₂. Further electrons count as the defect's if a metal within 4.2 Å of the H has a good share of them, so their trap may be a new bond beside it. Some starts at −1 moved metals, an O or the H by 1 to 3 Å to make room for one, and how fast such a form arises is unknown. The learned potential followed up only the first round of those starts, and only where that gave a new or lower form. A hop moves an O or H by over 1.5 Å to another site, or changes what an H is bonded to. It keeps any trapped electrons at every minimum and saddle on its way, and in r²SCAN has a barrier back of at least 0.15 eV. Its barrier is r²SCAN's highest saddle over the start, with no zero-point energy or correction for images. Where it has several, those within 0.1 eV of that one were tested too, and some lower ones, as where its prefactor is large. Its rate adds the waiting time over any of them that lengthens the wait by a quarter or more in some method. An untested one may still be the slowest. A rate is along that one way, and counts no time in any minimum but the start. A hop's end may fall further. A single hop may be undone, so these aren't the activation energies of diffusion. A hop is a site's lowest of its sort in r²SCAN, even where the defect would sooner ionise. A site has no value where none of that sort was converged, and may have none where its search suggests a lower one, so those that have one needn't be typical. Nor has it one in a method in which the hop is shallow, with a filled level at its start or a counted saddle over the conduction edge or within 0.3 eV of it. A random sample of defects was repeated, across some tens of amorphous oxides of In or Sn with various other cations. Against the RPA at the same structures, 227 barriers differed by 14% of their mean in r²SCAN, 8% in HSE06, 7% in DD-PBE0 and 18% in HISS (root mean squares). On average r²SCAN's were 7% lower, and HISS's 7% higher. The following tests are of the same methods in amorphous In–Ga–Zn oxides, and not in this film. Converged again in cells eight times as large, in r²SCAN at the lower cutoff, 61 barriers moved by 0.10 eV (root mean square; 12% of their mean), and most where the defect rearranges the film widely. Nine more had saddles whose filled level lay over r²SCAN's conduction edge or within 0.3 eV of it, and at least four of those ionised. Even with their electrons kept at the defect, the nine fell by 25% on average (17% in HSE06 at those structures), and two by over 75%. Nothing that this method gives for defects in this film has been checked against measurements. Against six measured amorphous oxides with Sn or Mg, HSE06's gaps were on average 31% too narrow, and HISS's and DD-PBE0's 12 and 15% off (root mean squares). What follows is of the same method in oxides of In, Ga and Zn alone. We found no measured barrier or rate that is known to be this defect's, so these values are unchecked. Models of films' anneals and transistors' drift that were built on like calculations have missed their tests against measurements."], "members": [{"member": "cell 1, site 128 (In3Sn)", "r²SCAN": 0.82, "HSE06": 0.84, "DD-PBE0": 0.87, "HISS": 1.04, "HSE06, relaxed": 0.84}, {"member": "cell 2, site 86 (InGaSn)", "note": "Its defect led to a lower form of the cell.", "r²SCAN": 1.47, "HSE06": 1.61, "DD-PBE0": 1.66, "HISS": 1.98}, {"member": "cell 3, site 88 (In2Sn2)", "r²SCAN": 1.08, "HSE06": 1.11, "DD-PBE0": 1.14, "HISS": 1.3, "HSE06, relaxed": 1.13}, {"member": "cell 4, site 117 (InGaSn)", "note": "In r²SCAN it would probably ionise first.", "r²SCAN": 1.99, "HSE06": 2.06, "DD-PBE0": 2.11, "HISS": 2.39, "HSE06, relaxed": 2.04}, {"member": "cell 5, site 114 (InGaSn)", "r²SCAN": 1.35, "HSE06": 1.43, "DD-PBE0": 1.47, "HISS": 1.7, "HSE06, relaxed": 1.43}, {"member": "cell 6, site 113 (Ga2Sn)", "r²SCAN": 0.8, "HSE06": 0.81, "DD-PBE0": 0.83, "HISS": 0.96, "HSE06, relaxed": 0.82}], "agreement": {"margin": 0.05, "all methods": {"on_each_member's_sign": {"agree": 6, "disagree": 0}, "on_each_pair's_order": {"agree": 14, "disagree": 0, "too_close_to_tell": 1}}, "HSE06 against r²SCAN": {"on_each_member's_sign": {"agree": 6, "disagree": 0}, "on_each_pair's_order": {"agree": 14, "disagree": 0, "too_close_to_tell": 1}, "mean_difference": 0.0583, "mean_absolute_difference_as_percent_of_the_mean_size": 4.7, "mean_absolute_difference_in_changes_between_members_as_percent_of_their_mean_size": 10.6}, "DD-PBE0 against r²SCAN": {"on_each_member's_sign": {"agree": 6, "disagree": 0}, "on_each_pair's_order": {"agree": 14, "disagree": 0, "too_close_to_tell": 1}, "mean_difference": 0.095, "mean_absolute_difference_as_percent_of_the_mean_size": 7.6, "mean_absolute_difference_in_changes_between_members_as_percent_of_their_mean_size": 13.1}, "HISS against r²SCAN": {"on_each_member's_sign": {"agree": 6, "disagree": 0}, "on_each_pair's_order": {"agree": 14, "disagree": 0, "too_close_to_tell": 1}, "mean_difference": 0.31, "mean_absolute_difference_as_percent_of_the_mean_size": 24.8, "mean_absolute_difference_in_changes_between_members_as_percent_of_their_mean_size": 29.6}, "HSE06, relaxed against r²SCAN": {"on_each_member's_sign": {"agree": 5, "disagree": 0}, "on_each_pair's_order": {"agree": 9, "disagree": 0, "too_close_to_tell": 1}, "mean_difference": 0.044, "mean_absolute_difference_as_percent_of_the_mean_size": 3.6, "mean_absolute_difference_in_changes_between_members_as_percent_of_their_mean_size": 5.2}}}, {"quantity": "the barrier of the lowest hop found at charge +1 (H moves among the metals), in eV", "methods_and_checks": ["Plane-wave PAW DFT, in periodic amorphous cells of 52 to 72 metal atoms that a learned potential quenched and r²SCAN relaxed. r²SCAN found the structures, and the hybrids are single points there. DD-PBE0 has 1/ε∞ of exact exchange, and HISS is a double range-separated hybrid. \"HSE06, relaxed\" is no single point, but has each structure converged again in HSE06. At each charge DFT relaxed starting structures about the site, and for a full shell that stayed there a learned potential proposed more. The lowest form at the site was taken, which needn't be the lowest in the cell. Where hops were searched, it then settled, step by step, into any lower minimum that it reaches with its electrons kept, either over less than 0.2 eV or, if that minimum is no hop away, by a way no higher than its lowest hop. Values are for the settled form unless they say otherwise. Only forms with the H on metal were searched, and a hydroxyl beside trapped electrons may lie lower, as one did by 1.1 eV in r²SCAN in a cell of amorphous SnO₂. Further electrons count as the defect's if a metal within 4.2 Å of the H has a good share of them, so their trap may be a new bond beside it. Some starts at −1 moved metals, an O or the H by 1 to 3 Å to make room for one, and how fast such a form arises is unknown. The learned potential followed up only the first round of those starts, and only where that gave a new or lower form. A hop moves an O or H by over 1.5 Å to another site, or changes what an H is bonded to. It keeps any trapped electrons at every minimum and saddle on its way, and in r²SCAN has a barrier back of at least 0.15 eV. Its barrier is r²SCAN's highest saddle over the start, with no zero-point energy or correction for images. Where it has several, those within 0.1 eV of that one were tested too, and some lower ones, as where its prefactor is large. Its rate adds the waiting time over any of them that lengthens the wait by a quarter or more in some method. An untested one may still be the slowest. A rate is along that one way, and counts no time in any minimum but the start. A hop's end may fall further. A single hop may be undone, so these aren't the activation energies of diffusion. A hop is a site's lowest of its sort in r²SCAN, even where the defect would sooner ionise. A site has no value where none of that sort was converged, and may have none where its search suggests a lower one, so those that have one needn't be typical. Nor has it one in a method in which the hop is shallow, with a filled level at its start or a counted saddle over the conduction edge or within 0.3 eV of it. A random sample of defects was repeated, across some tens of amorphous oxides of In or Sn with various other cations. Against the RPA at the same structures, 227 barriers differed by 14% of their mean in r²SCAN, 8% in HSE06, 7% in DD-PBE0 and 18% in HISS (root mean squares). On average r²SCAN's were 7% lower, and HISS's 7% higher. The following tests are of the same methods in amorphous In–Ga–Zn oxides, and not in this film. Converged again in cells eight times as large, in r²SCAN at the lower cutoff, 61 barriers moved by 0.10 eV (root mean square; 12% of their mean), and most where the defect rearranges the film widely. Nine more had saddles whose filled level lay over r²SCAN's conduction edge or within 0.3 eV of it, and at least four of those ionised. Even with their electrons kept at the defect, the nine fell by 25% on average (17% in HSE06 at those structures), and two by over 75%. Nothing that this method gives for defects in this film has been checked against measurements. Against six measured amorphous oxides with Sn or Mg, HSE06's gaps were on average 31% too narrow, and HISS's and DD-PBE0's 12 and 15% off (root mean squares). What follows is of the same method in oxides of In, Ga and Zn alone. We found no measured barrier or rate that is known to be this defect's, so these values are unchecked. Models of films' anneals and transistors' drift that were built on like calculations have missed their tests against measurements."], "members": [{"member": "cell 1, site 128 (In3Sn)", "r²SCAN": 1.71, "HSE06": 1.58, "DD-PBE0": 1.58, "HISS": 1.59}, {"member": "cell 2, site 86 (InGaSn)", "note": "Its defect led to a lower form of the cell.", "r²SCAN": 1.05, "HSE06": 1.04, "DD-PBE0": 1.04, "HISS": 1.04, "HSE06, relaxed": 1.05}], "agreement": {"margin": 0.05, "all methods": {"on_each_member's_sign": {"agree": 2, "disagree": 0}, "on_each_pair's_order": {"agree": 1, "disagree": 0}}, "HSE06 against r²SCAN": {"on_each_member's_sign": {"agree": 2, "disagree": 0}, "on_each_pair's_order": {"agree": 1, "disagree": 0}, "mean_difference": -0.07, "mean_absolute_difference_as_percent_of_the_mean_size": 5.1, "mean_absolute_difference_in_changes_between_members_as_percent_of_their_mean_size": 18.2}, "DD-PBE0 against r²SCAN": {"on_each_member's_sign": {"agree": 2, "disagree": 0}, "on_each_pair's_order": {"agree": 1, "disagree": 0}, "mean_difference": -0.07, "mean_absolute_difference_as_percent_of_the_mean_size": 5.1, "mean_absolute_difference_in_changes_between_members_as_percent_of_their_mean_size": 18.2}, "HISS against r²SCAN": {"on_each_member's_sign": {"agree": 2, "disagree": 0}, "on_each_pair's_order": {"agree": 1, "disagree": 0}, "mean_difference": -0.065, "mean_absolute_difference_as_percent_of_the_mean_size": 4.7, "mean_absolute_difference_in_changes_between_members_as_percent_of_their_mean_size": 16.7}}}]}